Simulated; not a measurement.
{"title": "First ligand exchange, on hydroxylated monoclinic HfO₂(-111), with 2.3 terminal OH and 2.3 bridging OH per nm²: AlMe₂(OiPr) monomer binds at O–H and loses Me as CH₄", "sort": "first ligand exchange", "process": "Steps of this sort occur in a precursor's half-cycle of atomic layer deposition. These molecules and this surface are one of many combinations that were calculated for comparison, and need not be a working process.", "equation": "O–H* + AlMe₂(OiPr) → O–AlMe(OiPr)* + CH₄", "notation": "A star marks what is bound to the surface. Me is methyl and OiPr is isopropoxo. AlMe₂(OiPr) arrives as a monomer. Such compounds can form dimers or chains, and the energies leave out what it takes to part those.", "surface": "hydroxylated monoclinic HfO₂(-111), with 2.3 terminal OH and 2.3 bridging OH per nm²", "molecules": ["AlMe₂(OiPr), isopropoxodimethylaluminium (DMAI)", "CH₄, methane"], "series": [{"series": "on several surfaces: AlMe₂(OiPr) monomer binds at X–H and loses Me as CH₄", "what_changes": "the surface", "here": "hydroxylated monoclinic HfO₂(-111), with 2.3 terminal OH and 2.3 bridging OH per nm²"}, {"series": "on hydroxylated monoclinic HfO₂(-111), with 2.3 terminal OH and 2.3 bridging OH per nm²: a precursor of Al binds at O–H and loses Me as CH₄", "what_changes": "the rest of the precursor", "here": "AlMe₂(OiPr) monomer"}, {"series": "on hydroxylated monoclinic HfO₂(-111), with 2.3 terminal OH and 2.3 bridging OH per nm²: AlMe₂(OiPr) monomer loses one Me after another, the first as it arrives from the gas", "what_changes": "the number of ligands already lost", "here": 0}], "method": {"slab": "The slab was cut from the bulk crystal, with 3 trilayers, of which the lowest is held. Water was split on it, at places that were sought with the learned potential PET-MAD and ranked in r²SCAN+rVV10. Its back has the same ending, which is held too. The cell has r²SCAN+rVV10's own lattice constants. A terminal OH can lean over to bridge two Hf at almost no change of energy, so an adsorbate can move it. On the like face of ZrO₂ every OH is bridging. For this record DFT relaxed all but the 45 held atoms of the slab's 126 (Hf₃₆H₁₂O₇₈), in a periodic cell of 11.87 by 12.09 Å at 114° (1.31 nm²) that is 27.5 Å high. Any DFT that went into making the slab beforehand, as for its lattice constants, was done in our DFT code, another plane-wave PAW code.", "dft": "Plane-wave PAW DFT in VASP 6.6.1, with a cutoff of 500 eV, the Γ point alone, Gaussian smearing of 0.01 eV and a dipole correction. Each gas is one molecule in a box, at the same cutoff. The PAW datasets are VASP's Al, C_GW_new, H_GW, Hf_sv_GW and O_GW_new, whose projectors are applied in real space on slabs. Structures were converged on r²SCAN+rVV10's own forces, to 0.03 eV/Å unless a doubt says otherwise, by our optimiser, in which a learned potential only chooses the next point. Each energy is then a single point from a fresh start, with its total moment held at a whole number. Where a closed shell on a slab had orbitals that polarise easily, or a narrow gap, a start with opposed moments was tried too, and a triplet if that won, if the gap was narrow or, in r²SCAN+rVV10, if one atom had filled and empty levels close together. A molecule with a small gap was tried at other total moments. Other methods began from r²SCAN+rVV10's moments, and on a slab kept an open shell's total. The lowest state is given, and that search can miss a lower one. The values in HSE06-D3(BJ), rev-vdW-DF2 and RPBE are such single points on r²SCAN+rVV10's structures, and not those methods' own minima or saddles. RPBE has no dispersion term, so can put a state that dispersion binds, as it does a large adsorbed molecule, far too high. Short launches in RPBE start each run, seed its spins, and print the charges of r²SCAN+rVV10's orbitals, which they then hold still. Their energies and forces, of which VASP can warn, aren't used.", "search": "Paths were searched with the potential PET-MAD (PET-MAD-S 1.6, learned from r²SCAN without spin), with D3(BJ) added. From 26 choices of reacting atoms it relaxed 288 poses with the bonds half made, tried to climb from 33 of them to saddles, and drove the bonds from 20 other starts, and found 50 paths, repeats included. The choices were of these sorts: at an OH bonded to one Hf, with that group's own hydrogen; at an OH bonded to two Hf, with that group's own hydrogen; at an OH bonded to two Hf, with the proton of a neighbour, an OH bonded to one Hf; at an OH bonded to one Hf, with the proton of a neighbour, an OH bonded to two Hf; at an O atom bonded to three Hf, with the proton of a neighbour, an OH bonded to two Hf; at an O atom bonded to three Hf, with the proton of a neighbour, an OH bonded to one Hf; at an OH bonded to one Hf, with that group's own hydrogen, from a start that also touches an O atom bonded to three Hf; at an OH bonded to two Hf, with that group's own hydrogen, from a start that also touches an OH bonded to one Hf; and 2 more. A second learned potential made 192 further searches for saddles and relaxed 200 poses of the adsorbed gas. The path that is given began as the second potential's proposal. 7 of the lowest paths were then tried in DFT. The record gives one that runs downhill from the gas if there is one, and otherwise the lowest, preferring those without side reactions. Each saddle has a negative curvature in DFT, and was followed down on both sides. A lower path, or another reaction altogether, may exist. Any barrier between the gas and the path's start wasn't searched for in DFT.", "zero_point_terms": "They are harmonic, from the vibrations of 16 atoms at and around the reacting bonds, with all the others held. Each is for r²SCAN+rVV10's own states, and needn't suit a method whose value is between others. None is given for a value whose free molecule isn't wholly among those atoms. DFT's are from central differences of 0.03 Å, which soften the turning of an X–H, so that a free H₂'s or HF's reads up to about 200i cm⁻¹. "}, "known_errors": ["This sort of step missed our check against measurements. Against 4 measured apparent activation energies, of silanes with silica's OH and of water with Al–CH₃, with zero-point terms added, r²SCAN+rVV10 was off by 0.27 eV on average (31% of their mean size), and too low in 2. On the same structures the error was 0.26 eV (30%) in HSE06-D3(BJ), 0.28 eV (33%) in rev-vdW-DF2, 0.48 eV (56%) in RPBE. Of 5 differences over 0.3 eV between those cases, r²SCAN+rVV10 had the right sign in 3, and was off by 0.45 eV (55%) on average. One reference was measured in supercritical CO₂, and one is our slope through two measured rates. No barrier of a metal precursor, or on a nitride, was checked. As a rough test of energies, one molecule's ligand exchanges in r²SCAN+rVV10 released this share of a whole cycle's measured heat, which includes the film's condensation: 72% for Al₂O₃. These checks, and any counts of repeated searches, are from calculations in our DFT code, another code. On our DFT code's structures for 81 cases, VASP's barriers and energies differed from that code's by a mean 0.016 eV in r²SCAN+rVV10 (1.4% of their mean size), by 0.009 eV or less in HSE06-D3(BJ) and RPBE (under 1%), and by 0.031 eV in rev-vdW-DF2 (3%). In the 38 quickest of 64 cases that were repeated whole, r²SCAN+rVV10's values differed by a median 0.013 eV (1%). But three of those searches ended with another path or site, and had values up to fourfold, or 1.5 eV, apart.", "In 97 random steps of this kind, searched with one potential, a second search with twice the tries found a path more than 0.1 eV lower, or one with no barrier, in 16, where barriers averaged 0.9 eV. Three slower ones hadn't ended, and neither search can find a mechanism that wasn't among its routes.", "In our DFT code, a finer k-mesh moved barriers and reaction energies by under 0.01 eV on average (under 1%), and by 0.17 eV at most.", "Energies are electronic ones, extrapolated to no smearing, with no zero-point, thermal or entropy terms and no spin–orbit coupling. They hold for this slab and coverage, and the slab's size wasn't varied for this case."], "reacting_bonds": {"site_and_mechanism": "at an O atom bonded to three Hf, with the proton of a neighbour, an OH bonded to one Hf", "bonds_to_form": ["H124–C132", "Al127–O109"], "bonds_to_break": ["O121–H124", "Al127–C132"]}, "outcome": "One saddle was found on the path.", "values": [{"quantity": "barrier", "definition": "The energy of the saddle less that of the path's start.", "eV": {"r²SCAN+rVV10": 0.66, "HSE06-D3(BJ)": 0.68, "rev-vdW-DF2": 0.6, "RPBE": 0.55}, "agreement": "The slab's 3 methods with dispersion span 0.08 eV, or 12% of r²SCAN+rVV10's value.", "zero_point_term_to_add_eV": {"r²SCAN+rVV10": -0.12}}, {"quantity": "saddle's energy from the gas", "definition": "The energy of the saddle less that of the reactants apart. It's negative where the saddle lies below the gas's level.", "eV": {"r²SCAN+rVV10": -2.72, "HSE06-D3(BJ)": -2.71, "rev-vdW-DF2": -2.22, "RPBE": -0.36}, "agreement": "The slab's 3 methods with dispersion agree on the sign, and span 0.50 eV, or 18% of r²SCAN+rVV10's value. RPBE, without dispersion, has the same sign as r²SCAN+rVV10."}, {"quantity": "reverse barrier", "definition": "The energy of the saddle less that of the path's end.", "eV": {"r²SCAN+rVV10": 1.88, "HSE06-D3(BJ)": 1.95, "rev-vdW-DF2": 1.87, "RPBE": 2.04}, "agreement": "The slab's 3 methods with dispersion span 0.08 eV, or 4% of r²SCAN+rVV10's value.", "zero_point_term_to_add_eV": {"r²SCAN+rVV10": -0.12}}, {"quantity": "adsorption energy", "definition": "The energy of the path's start less that of the reactants apart. It's negative where the gas binds, before it reacts. Only places near the reacting sites were searched.", "eV": {"r²SCAN+rVV10": -3.38, "HSE06-D3(BJ)": -3.39, "rev-vdW-DF2": -2.83, "RPBE": -0.91}, "agreement": "The slab's 3 methods with dispersion agree on the sign, and span 0.56 eV, or 17% of r²SCAN+rVV10's value. RPBE, without dispersion, has the same sign as r²SCAN+rVV10."}, {"quantity": "reaction energy", "definition": "The energy of the products apart less that of the reactants apart. It's negative where the step releases energy. The surface after was relaxed from this path's end, and may not be in its lowest form.", "eV": {"r²SCAN+rVV10": -4.26, "HSE06-D3(BJ)": -4.31, "rev-vdW-DF2": -3.84, "RPBE": -2.65}, "agreement": "The slab's 3 methods with dispersion agree on the sign, and span 0.47 eV, or 11% of r²SCAN+rVV10's value. RPBE, without dispersion, has the same sign as r²SCAN+rVV10."}, {"quantity": "reaction energy to the lowest product found", "definition": "The same equation's energy, to the lowest product of a separate search over sites and conformers, which a learned potential proposed and DFT relaxed. No path to that product was calculated. This case's series take this value. Its route or site, before it relaxed: at an OH bonded to two Hf, with that group's own hydrogen, from a start that also touches an OH bonded to one Hf. In it O116 is bonded to Al127, Hf91 and Hf107; O122 is bonded to H125, Al127 and Hf98; Al127 is bonded to O116, O139, O122 and C128.", "eV": {"r²SCAN+rVV10": -4.32, "HSE06-D3(BJ)": -4.31, "rev-vdW-DF2": -3.94, "RPBE": -2.88}, "agreement": "The slab's 3 methods with dispersion agree on the sign, and span 0.38 eV, or 9% of r²SCAN+rVV10's value. RPBE, without dispersion, has the same sign as r²SCAN+rVV10."}, {"quantity": "reaction energy before anything leaves", "definition": "The energy of the path's end less that of the reactants apart.", "eV": {"r²SCAN+rVV10": -4.6, "HSE06-D3(BJ)": -4.66, "rev-vdW-DF2": -4.1, "RPBE": -2.4}, "agreement": "The slab's 3 methods with dispersion agree on the sign, and span 0.56 eV, or 12% of r²SCAN+rVV10's value. RPBE, without dispersion, has the same sign as r²SCAN+rVV10."}, {"quantity": "desorption energy of what leaves", "definition": "The energy of the products apart less that of the path's end. It includes the surface's relaxation afterwards, and no barrier to it was searched for.", "eV": {"r²SCAN+rVV10": 0.34, "HSE06-D3(BJ)": 0.35, "rev-vdW-DF2": 0.25, "RPBE": -0.24}, "agreement": "The slab's 3 methods with dispersion agree on the sign, and span 0.10 eV, or 29% of r²SCAN+rVV10's value. RPBE, without dispersion, has the opposite sign to r²SCAN+rVV10.", "zero_point_term_to_add_eV": {"r²SCAN+rVV10": -0.05}}], "rate_constants": {"about": "log₁₀ of rates in s⁻¹ over one saddle at one site, by harmonic transition-state theory. Each takes its method's energies, and r²SCAN+rVV10's quantum vibrations of the atoms that the zero-point terms cover, with those under 50 cm⁻¹ raised to that. The spread is that of the methods with dispersion. It isn't the whole error, since tunnelling, other paths, anharmonic motion and the other atoms' entropy are left out. None is given where a barrier is too low for the theory, or from a molecule that the method binds by under 3kT. They haven't been checked against measurements, and aren't rates of growth or etching.", "tables": [{"of": "From the path's start over the saddle. The molecule can desorb instead, so this doesn't rank gases by how readily they react.", "rates": [{"celsius": 100, "log10_per_second": {"r²SCAN+rVV10": 5.7, "HSE06-D3(BJ)": 5.3, "rev-vdW-DF2": 6.4, "RPBE": 7.1}, "spread_in_decades": 1.1}, {"celsius": 200, "log10_per_second": {"r²SCAN+rVV10": 7.2, "HSE06-D3(BJ)": 6.9, "rev-vdW-DF2": 7.8, "RPBE": 8.4}, "spread_in_decades": 0.9}, {"celsius": 300, "log10_per_second": {"r²SCAN+rVV10": 8.3, "HSE06-D3(BJ)": 8.0, "rev-vdW-DF2": 8.7, "RPBE": 9.2}, "spread_in_decades": 0.7}, {"celsius": 400, "log10_per_second": {"r²SCAN+rVV10": 9.0, "HSE06-D3(BJ)": 8.8, "rev-vdW-DF2": 9.4, "RPBE": 9.8}, "spread_in_decades": 0.6}]}, {"of": "Backwards from the path's end over the saddle. The molecule can desorb instead, so this doesn't rank gases by how readily they react.", "rates": [{"celsius": 100, "log10_per_second": {"r²SCAN+rVV10": -12.4, "HSE06-D3(BJ)": -13.4, "rev-vdW-DF2": -12.3, "RPBE": null}, "spread_in_decades": 1.1}, {"celsius": 200, "log10_per_second": {"r²SCAN+rVV10": -7.4, "HSE06-D3(BJ)": -8.2, "rev-vdW-DF2": -7.4, "RPBE": null}, "spread_in_decades": 0.8}, {"celsius": 300, "log10_per_second": {"r²SCAN+rVV10": -4.1, "HSE06-D3(BJ)": -4.8, "rev-vdW-DF2": -4.1, "RPBE": null}, "spread_in_decades": 0.7}, {"celsius": 400, "log10_per_second": {"r²SCAN+rVV10": -1.9, "HSE06-D3(BJ)": -2.4, "rev-vdW-DF2": -1.8, "RPBE": null}, "spread_in_decades": 0.6}]}]}, "notes": ["HSE06-D3(BJ)'s exact exchange is on VASP's coarser grid (PRECFOCK = Fast). "], "states": {"about": "All of these are r²SCAN+rVV10's, unless a key names another method. An atom's number is its place in the cell, and a bonded neighbour is any atom within about 1.3 times the sum of the covalent radii, which at a saddle can be a mere contact. Energies count from the surface before the step, with any arriving gas far away. An imaginary wavenumber is from DFT's curvature along a direction that the optimiser's model gave, so its size is roughly a lower limit. Stiff vibrations are the harmonic ones above 1300 cm⁻¹, of the atoms around the reacting bonds alone. A slab's gap and edges are those of the whole thin slab at its k-points, surface states and underside included, so they aren't the material's own. Where a molecule has no bound empty level, its LUMO is a state of its box. The dipole is the whole cell's, and is positive where its positive end is on top. Bader's charges are from VASP's smooth valence density, in basins that critic2 found, and in tests lay up to 0.23 e from those of our DFT code (about 6% of Si's, and 10% of H's). ", "in_order": [{"state": "the surface before the step", "is": "a minimum", "lengths_Å": {"O121–H124": 0.96}, "stiff_vibrations_per_cm": [3812], "bonded_neighbours_Å": {"O109": "Hf107 2.16, Hf100 2.16, Hf97 2.19", "O121": "H124 0.96, Hf97 2.04", "H124": "O121 0.96"}, "bader_charges_e": {"O109": -1.35, "O121": -1.29, "H124": 0.61}, "gap_eV": {"r²SCAN+rVV10": 4.84, "HSE06-D3(BJ)": 5.93}, "band_edges_from_the_vacuum_eV": {"r²SCAN+rVV10": {"highest_filled": -7.02, "lowest_empty": -2.18}, "HSE06-D3(BJ)": {"highest_filled": -7.75, "lowest_empty": -1.82}}, "dipole_e_Å": 0.01}, {"state": "the arriving gas", "is": "a molecule of AlC₅H₁₃O", "lengths_Å": {"Al127–C132": 1.95}, "bonded_neighbours_Å": {"Al127": "O139 1.70, C128 1.94, C132 1.95", "C132": "H133 1.09, H134 1.10, H135 1.10, Al127 1.95"}, "bader_charges_e": {"Al127": 2.29, "C132": -0.67}, "homo_lumo_gap_eV": {"r²SCAN+rVV10": 5.95, "HSE06-D3(BJ)": 6.39}}, {"state": "the path's start", "is": "a minimum", "energy_eV": -3.38, "lengths_Å": {"H124–C132": 2.7, "Al127–O109": 1.99, "O121–H124": 0.96, "Al127–C132": 2.0}, "bonded_neighbours_Å": {"O109": "Al127 1.99, Hf100 2.17, Hf97 2.18, Hf107 2.24", "O121": "H124 0.96, Al127 1.88, Hf97 2.14", "H124": "O121 0.96", "Al127": "O139 1.86, O121 1.88, O109 1.99, C132 2.00, C128 2.07", "C132": "H134 1.10, H133 1.10, H135 1.10, Al127 2.00"}, "bader_charges_e": {"O109": -1.43, "O121": -1.42, "H124": 0.66, "Al127": 2.42, "C132": -0.51, "sum over the atoms from the gas": 0.2}, "gap_eV": {"r²SCAN+rVV10": 3.67, "HSE06-D3(BJ)": 4.6}, "dipole_e_Å": 0.02, "other_bonds_since_the_reactants": "Hf100–C128, Hf100–H130, Hf107–O139 and O121–Al127 formed"}, {"state": "the saddle", "is": "a saddle", "energy_eV": -2.72, "lengths_Å": {"H124–C132": 1.51, "Al127–O109": 1.91, "O121–H124": 1.13, "Al127–C132": 2.21}, "angles_deg": {"O121–H124–C132": 155, "Al127–C132–H124": 55, "C132–Al127–O109": 162}, "imaginary_wavenumber_per_cm": 969, "bonded_neighbours_Å": {"O109": "Al127 1.91, Hf100 2.16, Hf97 2.24, Hf107 2.24", "O121": "H124 1.13, Al127 1.86, Hf97 2.06", "H124": "O121 1.13, Al127 1.83", "Al127": "H124 1.83, O139 1.83, O121 1.86, O109 1.91, C128 1.99, C132 2.21", "C132": "H135 1.10, H134 1.10, H133 1.10, Al127 2.21"}, "bader_charges_e": {"O109": -1.45, "O121": -1.43, "H124": 0.53, "Al127": 2.42, "C132": -0.62}, "gap_eV": {"r²SCAN+rVV10": 3.98, "HSE06-D3(BJ)": 4.89}, "dipole_e_Å": 0.14, "other_bonds_since_the_reactants": "Hf107–O139 and O121–Al127 formed"}, {"state": "the path's end", "is": "a minimum", "energy_eV": -4.6, "lengths_Å": {"H124–C132": 1.09, "Al127–O109": 1.81, "O121–H124": 2.31, "Al127–C132": 4.71}, "bonded_neighbours_Å": {"O109": "Al127 1.81, Hf100 2.13, Hf107 2.30, Hf97 2.38", "O121": "Al127 1.75, Hf97 1.98", "H124": "C132 1.09", "Al127": "O121 1.75, O139 1.81, O109 1.81, C128 1.94", "C132": "H134 1.09, H135 1.09, H133 1.09, H124 1.09"}, "bader_charges_e": {"O109": -1.48, "O121": -1.43, "H124": 0.06, "Al127": 2.4, "C132": -0.1}, "gap_eV": {"r²SCAN+rVV10": 4.79, "HSE06-D3(BJ)": 5.83}, "dipole_e_Å": 0.23, "other_bonds_since_the_reactants": "Hf107–O139 and O121–Al127 formed"}, {"state": "the surface after the step", "is": "a minimum", "lengths_Å": {"Al127–O109": 1.82}, "stiff_vibrations_per_cm": [1432, 1443, 2996, 3065, 3088], "bonded_neighbours_Å": {"O109": "Al127 1.82, Hf100 2.13, Hf107 2.30, Hf97 2.38", "O121": "Al127 1.75, Hf97 1.97", "Al127": "O121 1.75, O139 1.81, O109 1.82, C128 1.94"}, "bader_charges_e": {"O109": -1.47, "O121": -1.43, "Al127": 2.4}, "gap_eV": {"r²SCAN+rVV10": 4.77, "HSE06-D3(BJ)": 5.8}, "band_edges_from_the_vacuum_eV": {"r²SCAN+rVV10": {"highest_filled": -6.71, "lowest_empty": -1.94}, "HSE06-D3(BJ)": {"highest_filled": -7.37, "lowest_empty": -1.58}}, "dipole_e_Å": 0.19, "other_bonds_since_the_reactants": "Hf107–O139 and O121–Al127 formed"}, {"state": "the leaving gas", "is": "a molecule of CH₄", "lengths_Å": {"H124–C132": 1.09}, "bonded_neighbours_Å": {"H124": "C132 1.09", "C132": "H134 1.09, H124 1.09, H133 1.09, H135 1.09"}, "bader_charges_e": {"H124": -0.01, "C132": 0.06}, "homo_lumo_gap_eV": {"r²SCAN+rVV10": 9.67, "HSE06-D3(BJ)": 10.15}}]}, "structures": {"about": "Positions in Å of the reacting groups and the atoms that hold them, with the vacuum along +z. The slab is periodic in its plane, so two bonded atoms may be printed a cell apart. The minima and saddles are r²SCAN+rVV10's.", "the path's start": "Hf97 -3.63 9.33 14.68; Hf100 -1.12 6.85 14.93; Hf107 -0.61 10.90 15.19; O109 -1.62 8.91 15.41; O121 -3.65 8.84 16.77; H124 -4.32 9.08 17.41; Al127 -1.88 8.81 17.38; C128 -0.84 7.02 17.47; H129 -0.06 7.49 18.10; H130 -0.20 6.28 16.95; H131 -1.45 6.42 18.15; C132 -2.43 8.71 19.30; H133 -2.92 9.60 19.70; H134 -1.62 8.46 20.00; H135 -3.16 7.89 19.41; C136 0.18 10.87 19.16; C137 -0.72 11.52 18.13; C138 -1.86 12.31 18.74; O139 -1.23 10.54 17.19; H140 0.70 11.65 19.73; H141 0.93 10.25 18.67; H142 -0.40 10.26 19.86; H143 -0.09 12.21 17.54; H144 -2.49 12.74 17.96; H145 -2.47 11.67 19.38; H146 -1.47 13.13 19.35", "the saddle": "Hf97 -3.66 9.31 14.72; Hf100 -1.11 6.83 14.86; Hf107 -0.61 10.89 15.18; O109 -1.57 8.87 15.39; O121 -3.73 8.79 16.71; H124 -3.69 8.93 17.83; Al127 -1.95 8.82 17.26; C128 -0.96 7.15 17.72; H129 -0.30 7.50 18.53; H130 -0.24 6.58 17.11; H131 -1.63 6.42 18.17; C132 -3.02 8.90 19.19; H133 -3.75 9.63 19.57; H134 -2.09 9.14 19.72; H135 -3.32 7.91 19.55; C136 0.18 10.79 19.15; C137 -0.76 11.47 18.16; C138 -1.89 12.23 18.81; O139 -1.27 10.52 17.20; H140 0.69 11.55 19.74; H141 0.92 10.20 18.62; H142 -0.37 10.15 19.84; H143 -0.15 12.18 17.58; H144 -2.53 12.68 18.05; H145 -2.49 11.57 19.44; H146 -1.49 13.03 19.45", "the path's end": "Hf97 -3.68 9.29 14.79; Hf100 -1.08 6.81 14.77; Hf107 -0.60 10.91 15.18; O109 -1.45 8.79 15.45; O121 -3.69 8.88 16.73; H124 -5.58 9.91 17.59; Al127 -2.00 8.92 17.17; C128 -1.23 7.63 18.41; H129 -1.64 7.70 19.42; H130 -0.14 7.77 18.48; H131 -1.40 6.60 18.08; C132 -6.32 10.63 17.93; H133 -6.17 11.59 17.43; H134 -6.19 10.79 19.00; H135 -7.34 10.25 17.76; C136 -0.46 11.19 19.32; C137 -1.47 11.58 18.26; C138 -2.89 11.65 18.77; O139 -1.40 10.63 17.17; H140 -0.45 11.94 20.12; H141 0.55 11.14 18.89; H142 -0.70 10.22 19.76; H143 -1.20 12.55 17.83; H144 -3.58 11.92 17.97; H145 -3.20 10.68 19.18; H146 -2.97 12.39 19.57"}, "run_times": ["search for the step's paths with the learned potential PET-MAD and D3(BJ) (146 atoms): 5,978 s on 16 vCPUs (AMD EPYC).", "first guesses at the step's saddles with the learned potential PET-MAD and D3(BJ) (146 atoms): 741 s on 16 vCPUs (AMD EPYC).", "searches for saddles and their ends with a learned potential, and not DFT, 3 runs (146 atoms): 39 to 329 s each on one shared H100.", "turning groups about their bonds, with no energies: 5 s on 4 vCPUs (AMD EPYC).", "relaxations with a learned potential, and not DFT, 2 runs (141 to 146 atoms): 54 to 57 s each on one shared H100.", "checks of the proposed structures with the learned potential PET-MAD and D3(BJ), 2 runs (146 atoms): 63 to 2,404 s each on 8 vCPUs (AMD EPYC).", "r²SCAN+rVV10 relaxation in VASP, with the learned potential PET-MAD choosing the steps (126 atoms): 1,140 s on 16 vCPUs (Intel Xeon).", "r²SCAN+rVV10 single point in VASP, after a rough start in RPBE, 14 runs (126 to 146 atoms): 387 to 777 s each on 32 vCPUs (AMD EPYC, Intel Xeon).", "r²SCAN+rVV10 relaxation of a molecule in VASP, with the learned potential PET-MAD choosing the steps, 3 runs (5 to 20 atoms): 75 to 2,907 s each on 8 vCPUs (AMD EPYC).", "r²SCAN+rVV10 single point of a molecule in VASP, after a rough start in RPBE, 3 runs (5 to 20 atoms): 78 to 180 s each on 8 vCPUs (AMD EPYC).", "r²SCAN+rVV10 search for saddles and their ends in VASP, with the learned potential PET-MAD choosing the steps (146 atoms): 12,683 s on 32 vCPUs (AMD EPYC).", "r²SCAN+rVV10 relaxation in VASP, with the learned potential PET-MAD choosing the steps, 10 runs (126 to 146 atoms): 706 to 2,798 s each on 32 vCPUs (AMD EPYC, Intel Xeon).", "search for the lowest product with the learned potential PET-MAD and D3(BJ) (146 atoms): 610 s on 16 vCPUs (Intel Xeon).", "rev-vdW-DF2 single point in VASP, after a rough start in RPBE, 6 runs (126 to 146 atoms): 515 to 922 s each on 16 vCPUs (AMD EPYC).", "RPBE single point in VASP, after a rough start in RPBE, 6 runs (126 to 146 atoms): 328 to 786 s each on 16 vCPUs (AMD EPYC, Intel Xeon).", "HSE06-D3(BJ) single point in VASP, after a rough start in RPBE, 6 runs (126 to 146 atoms): 1,432 to 2,384 s each on 32 vCPUs (AMD EPYC, Intel Xeon).", "rev-vdW-DF2 single point of a molecule in VASP, after a rough start in RPBE, 2 runs (5 to 20 atoms): 28 to 233 s each on 8 vCPUs (AMD EPYC, Intel Xeon).", "RPBE single point of a molecule in VASP, after a rough start in RPBE, 2 runs (5 to 20 atoms): 16 to 55 s each on 8 vCPUs (AMD EPYC, Intel Xeon).", "HSE06-D3(BJ) single point of a molecule in VASP, after a rough start in RPBE, 2 runs (5 to 20 atoms): 25 to 199 s each on 8 vCPUs (AMD EPYC, Intel Xeon).", "r²SCAN+rVV10 force constants by finite differences in VASP, 5 runs (126 to 146 atoms): 5,380 to 13,840 s each on 32 vCPUs (AMD EPYC, Intel Xeon).", "r²SCAN+rVV10 force constants by finite differences in VASP, 2 runs (5 to 20 atoms): 495 to 3,927 s each on 8 vCPUs (AMD EPYC)."]}